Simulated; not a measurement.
{"formula": "SrYMnS4", "space_group": "P-1", "property": "orbital make-up of the electronic states", "method": {"name": "r²SCAN, with Löwdin's projections of the states", "program": "our DFT code", "known_error": "In our tests on 61 crystals, our DFT code and VASP agreed within 0.05 eV on a centre and 1 point on a share nine times in ten, but another choice of orbitals often changes a share by 10 to 60% of itself, and typically moves a centre by 0.1 eV, or by 0.3 for an early metal's d and 0.7 for a metal's p."}, "notes": ["Our DFT code projects the states on free atoms' orbitals, made orthogonal by Löwdin's method, and our own script averages over energy, so counts and shares are approximate.", "A shell's centre is the mean energy of the middle 80% of its filled states, over all its element's atoms, and its marks are the means around their 10% and 90% points. Its count includes its share of the bonds, so a formally empty shell has one too.", "Energies are from the valence-band top, and states are counted down to −12 eV, or −17 for Y 4d and S 3p. A shell may have gaps between its marks, so its centre is a mean and needn't be a level. Weight in a distant band can pull a mark far out, and the centre too.", "The shares of the highest filled and the lowest empty state are means over any states that are degenerate with them. Those within 0.3 eV can differ, since a flatter band nearby can outweigh that state.", "The rest of the states lies in shells that aren't named, such as most elements' outer s, or in no orbital, as between the atoms. Most metals' empty p shells aren't projected on, so their neighbours' counts and shares take in part of that weight.", "The empty d shell of Sr is projected on for the shares, and not for the counts.", "The d shells of Sr and Y are wide enough to take in part of the neighbours' states, so their weight in the filled states can be too high.", "The remaining notes are on the crystal's structure and ground state.", "r²SCAN can choose the wrong magnetic order, or give one to a crystal that really has none."], "caution": "The crystal's structure or ground state is in some doubt; see the notes after the results.", "structure": {"cell": {"a": 6.457, "b": 6.79, "c": 7.985, "alpha": 105.35, "beta": 91.57, "gamma": 103.15}, "sites": [["Sr", "2i", 0.2034, 0.2751, 0.4492], ["Y", "2i", 0.1873, 0.2795, 0.9419], ["Mn", "2i", 0.3562, 0.798, 0.8299], ["S", "2i", 0.0323, 0.5399, 0.7789], ["S", "2i", 0.2325, 0.9784, 0.6526], ["S", "2i", 0.2703, 0.9848, 0.1116], ["S", "2i", 0.494, 0.4927, 0.2176]], "relaxed_in": "r²SCAN", "starting_structure": "a calculated one from the Alexandria database"}, "values": {"filled_shells": {"Y 4d": {"electrons_per_atom": 1.8, "centre_eV": null, "lower_mark_eV": null, "upper_mark_eV": -0.9}, "Mn 3d": {"electrons_per_atom": 5.4, "centre_eV": -2.8, "lower_mark_eV": -4.1, "upper_mark_eV": -0.7}, "S 3p": {"electrons_per_atom": 4.9, "centre_eV": -2.27, "lower_mark_eV": -4.0, "upper_mark_eV": -0.6}}, "shares_within_0.3_eV_of_the_valence_band_top_percent": {"S 3p": 71, "Mn 3d": 20, "Y 4d": 3, "Sr 4d": 3, "the rest": 3}, "shares_within_0.3_eV_of_the_conduction_band_bottom_percent": {"S 3p": 54, "Mn 3d": 33, "Y 4d": 5, "Sr 4d": 2, "the rest": 6}, "shares_of_the_highest_filled_state_percent": {"S 3p": 69, "Mn 3d": 24, "Y 4d": 2, "Sr 4d": 2, "the rest": 3}, "shares_of_the_lowest_empty_state_percent": {"S 3p": 52, "Mn 3d": 34, "Y 4d": 7, "Sr 4d": 1, "the rest": 6}}, "ground_state": {"method": "r²SCAN", "program": "our DFT code", "energy_above_hull_meV_per_atom": 86, "magnetic_order": "antiferromagnetic"}, "notes_on_the_results": {"notes": ["Part of Y 4d lies far down, among the s bands, which pull its lower mark down to −12.0 eV, and can pull its centre too, which comes out at −3.67 eV, so neither is given as a value.", "The remaining notes are on the crystal's structure and ground state.", "The crystal's relaxation began in space group P2_1/m with 14 atoms in the primitive cell, and didn't keep that symmetry.", "Without a U, the gap in r²SCAN of a compound with moments on an open d shell can be several times too narrow."]}, "run_times": {"this_property": ["Our DFT code, r²SCAN single point with density of states, 2 runs (28 atoms, 48 k-points, 294-point k-mesh for the density of states, spin-polarised): 8.5 to 14 min each on 16 vCPUs (Intel Xeon).", "Of these, the runs added for the analysis of the shells (methods run: r²SCAN) used 2.3 vCPU-hours.", "Of these, the runs added for the analysis of the band edges (methods run: r²SCAN) used 3.6 vCPU-hours.", "A calculation may also rest on runs that weren't added for it."]}}